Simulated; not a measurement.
{"formula": "Lu2CBr2", "space_group": "P-3m1", "property": "effective masses", "method": {"name": "r²SCAN+rVV10 without spin–orbit coupling or phonons, as the bare bands' conductivity masses, averaged over each edge's carriers at 300 K", "program": "The DFT code and BoltzTraP2 26.3.1", "known_error": "In our tests against HSE06 with spin–orbit coupling, r²SCAN's mean masses were 8% off for the electrons of 12 semiconductors and 13% off for the holes of nine, which were mostly too light."}, "notes": ["A carrier's mass is the harmonic mean over directions.", "The distance to the next band is the least at one k-point, among the states within 0.1 eV of the edge.", "Spin–orbit coupling splits a degenerate valence top, and can make the holes' density-of-states mass lighter."], "caution": "The crystal's structure or ground state is in some doubt; see the notes after the results.", "values": {"electron_mass_mₑ": 0.47, "electron_masses_by_direction_mₑ": {"in the ab plane": 0.33, "along c": 2.5}, "electron_density_of_states_mass_mₑ": 1.5, "effective_density_of_conduction_states_at_300_K_per_cm3": 4.8e+19, "conduction_bottom_at": "M", "distance_to_the_next_conduction_band_eV": 3.54, "hole_mass_mₑ": 1.6, "hole_masses_by_direction_mₑ": {"in the ab plane": 1.1, "along c": 18}, "hole_density_of_states_mass_mₑ": 3.2, "effective_density_of_valence_states_at_300_K_per_cm3": 1.4e+20, "valence_top_at": "Γ", "distance_to_the_next_valence_band_eV": 0.0}, "structure": {"cell": {"a": 3.638, "c": 9.592}, "sites": [["Lu", "2d", "1/3", "2/3", 0.1331], ["C", "1a", 0, 0, 0], ["Br", "2d", "1/3", "2/3", 0.6694]], "relaxed_in": "r²SCAN+rVV10", "starting_structure": "a calculated one from the Alexandria database"}, "ground_state": {"method": "r²SCAN+rVV10", "program": "dft", "energy_above_hull_meV_per_atom": 0, "magnetic_order": "none"}, "notes_on_the_results": {"notes": ["Two bands meet at the valence top, to within 5 meV.", "The remaining notes are on the crystal's structure and ground state.", "At its size, the gap in r²SCAN+rVV10 is typically 20 to 40% too narrow, by our tests, and can be under half the real one."]}, "run_times": {"this_property": ["r²SCAN+rVV10 single point with band energies, 3 runs (5 atoms, 144 k-points): from 9 s (bands at 68 k-points) to 24 s (bands at 247 k-points) on 4 vCPUs (Intel Xeon), summing to 54 s.", "r²SCAN+rVV10 single point with band energies, 2 runs (5 atoms, 144 k-points, bands at 320 k-points): 4 to 10 s each on 16 vCPUs.", "BoltzTraP2, band interpolation and Boltzmann transport (5 atoms, 3 bands, 521 irreducible k-points): 11 s on 4 vCPUs (AMD EPYC).", "Together these used 8.1 vCPU-minutes."]}}